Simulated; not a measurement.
{"formula": "Ge7Si9", "space_group": "Pm", "property": "point defect", "of": {"defect": "Ga on Ge's site", "site": ["Ge", "1a", 0.6266, 0, 0.6267]}, "method": {"name": "DD-RSH-CAM supercell at one k-point, with the atoms held where r²SCAN left them after a search in PBEsol, and corrected for its size", "program": "VASP 6.6.1, with our DFT code for the band gap and the permittivities, and pydefect 0.10.1 for the correction", "known_error": "Four deep acceptors' levels were 0.4 to 1.2 eV deeper than measured."}, "notes": ["Only the nearest neighbours are listed, so longer bonds may be left out.", "A shallow level's depth isn't the hybrid's own, since the model takes its mass and permittivity from the study in r²SCAN."], "caution": "Some of these results are doubtful; see the notes after them.", "structure": {"cell": {"a": 11.069, "b": 3.915, "c": 15.656, "beta": 90}, "sites": [["Ge", "1a", 0, 0, 0], ["Ge", "1a", 0.0033, 0, 0.4967], ["Ge", "1a", 0.0076, 0, 0.2487], ["Ge", "1a", 0.1261, 0, 0.6267], ["Ge", "1a", 0.1308, 0, 0.8733], ["Ge", "1a", 0.4998, 0, 0.4986], ["Ge", "1a", 0.6266, 0, 0.6267], ["Ge", "1a", 0.6306, 0, 0.3724], ["Ge", "1b", 0.253, 0.5, 0.1226], ["Ge", "1b", 0.2568, 0.5, 0.6262], ["Ge", "1b", 0.3813, 0.5, 0.2502], ["Ge", "1b", 0.3837, 0.5, 0.9964], ["Ge", "1b", 0.7574, 0.5, 0.625], ["Ge", "1b", 0.8768, 0.5, 0.2483], ["Si", "1a", 0.1286, 0, 0.1228], ["Si", "1a", 0.1329, 0, 0.3737], ["Si", "1a", 0.5038, 0, 0.7532], ["Si", "1a", 0.5066, 0, 0.2467], ["Si", "1a", 0.5094, 0, 0.9981], ["Si", "1a", 0.6292, 0, 0.123], ["Si", "1a", 0.6314, 0, 0.8745], ["Si", "1a", 1.0005, 0, 0.7511], ["Si", "1b", 0.2536, 0.5, 0.3751], ["Si", "1b", 0.2565, 0.5, 0.8725], ["Si", "1b", 0.3753, 0.5, 0.4983], ["Si", "1b", 0.3824, 0.5, 0.7516], ["Si", "1b", 0.751, 0.5, 0.1225], ["Si", "1b", 0.7534, 0.5, 0.874], ["Si", "1b", 0.7551, 0.5, 0.3749], ["Si", "1b", 0.8739, 0.5, 0.9989], ["Si", "1b", 0.8781, 0.5, 0.4972], ["Si", "1b", 0.8799, 0.5, 0.7521]], "relaxed_in": "r²SCAN", "starting_structure": "a calculated one from the Open Quantum Materials Database"}, "values": {"host_band_gap_eV": 0.92, "stable_charges": [0, -1], "transition_levels": [{"charges": "0/-1", "above_valence_band_eV": 0.02, "below_conduction_band_eV": 0.9, "kind": "shallow acceptor"}]}, "ground_state": {"method": "r²SCAN", "program": "our DFT code", "energy_above_hull_meV_per_atom": 9, "magnetic_order": "none"}, "notes_on_the_results": {"notes": ["Those differ slightly, which adds to the error of any difference between the runs, and can by itself fail a check.", "Charges from +1 to −1 were calculated, in a supercell of 96 atoms whose images lie 11.1 Å apart. There, at one mean-value k-point, away from Γ, VASP relaxed ten defect structures with PBEsol, and then, with r²SCAN, the best at each charge that the defect held. A relaxation stops, often at its first step in the second functional, once it is predicted to gain under 4 meV more in the first or 8 meV in the second, and that gain is counted. One that runs out of steps may have up to 50 meV left. The size correction (after Kumagai and Oba) uses a static permittivity of 13.1. Of three sites it is on the one that is lowest at a charge of −1, by 0.07 and 0.09 eV in PBEsol. Its other charges were started only there, and on another site its levels may differ. Of the 14 sites that Ge has, only three were calculated.", "VASP then ran DD-RSH-CAM on two of the defect's structures and on the perfect cell, with the atoms held. Those are the states that were stable in r²SCAN or might become so, and the hybrid hasn't tested any other charge. The valence-band top is the perfect cell's highest level, moved by r²SCAN's step from its k-point to the true top, and the gap of 0.9 eV is DD-RSH-CAM's by our DFT code. DD-RSH-CAM's share of exact exchange falls from 100% at short range to 8% at long range, which is the inverse of the crystal's electronic permittivity, and is half way between at 0.4 Å.", "As the Fermi level rises through the gap, the defect's charge goes from 0 to −1. (0/−1) is shallow: no deeper state of its hole was found, and a hydrogen-like model with a calculated band mass of 0.25 free-electron masses binds it by roughly 0.02 eV. No positive state was found to be stable in the gap.", "Counting from the valence-band top, the study from r²SCAN's energies, in HSE06's gap of 1.0 eV, has (0/−1) shallow, about 0.02 eV from the valence-band top by a hydrogen-like model.", "At a charge of −1, it has 1 Si at 2.39 Å and 3 Ge at 2.41 Å, where Ge had 1 Si at 2.40 Å and 3 Ge at 2.44 Å.", "In DD-RSH-CAM some of the charge is in a band at a charge of 0, so that state is left out.", "These further numbers aren't settled. A state at a charge of 0 isn't counted, since some of the charge is in a band. If it is counted, then by DD-RSH-CAM's own states, at 0 and −1, (0/−1) lies 0.16 eV above the valence-band top. The energy of so spread a hole depends on the cell. At its one k-point, the perfect crystal's highest filled level lies 0.15 eV below the valence-band top, and the hole gains up to 0.11 eV by exchange with itself.", "The remaining notes are on the crystal's structure and ground state.", "At its size, the gap in r²SCAN is typically 20 to 40% too narrow, by our tests, and can be under half the real one."]}, "run_times": {"this_property": ["Our DFT code, r²SCAN DFPT permittivity and Born charges with their ground state (32 atoms, 36 k-points, 144-point k-mesh for the field's response in a reduced basis): 18 min on 16 vCPUs (AMD EPYC).", "Our DFT code, r²SCAN DFPT permittivity and Born charges with their ground state (32 atoms, 162 k-points, 384-point k-mesh for the density and further k-points of its own for the field's response): 10 min on 32 vCPUs (Intel Xeon).", "Our DFT code, RPA@r²SCAN dielectric matrix at one q-point with its ground state (32 atoms, 2 k-points, 2,830 empty bands, 100 eV screening cutoff): 9.2 min on 16 vCPUs (Intel Xeon).", "Our DFT code, DD-RSH-CAM single point (32 atoms, 18 k-points): 4.2 min on 32 vCPUs (Intel Xeon).", "Our DFT code, DD-RSH-CAM's screened stand-in single point with band energies (32 atoms, 18 k-points, bands at 5 k-points): 6.3 min on 32 vCPUs (Intel Xeon).", "Our DFT code, r²SCAN single point (32 atoms, 12 k-points): 28 s on 4 vCPUs (Intel Xeon).", "Our DFT code, HSE06 single point with band energies (32 atoms, 18 k-points, bands at 5 k-points): 6.2 min on 32 vCPUs (Intel Xeon).", "Our DFT code, r²SCAN single point with band energies (32 atoms, 36 k-points, bands at 4 k-points): 14 s on 16 vCPUs (Intel Xeon).", "Our DFT code, r²SCAN DFPT Γ-point phonons, permittivity and Born charges with their ground state (32 atoms, 36 k-points, 144-point k-mesh for the field's response in a reduced basis): 2.4 h on 16 vCPUs (Intel Xeon).", "pydefect, finite-size charge corrections, 10 runs: 2 s each on 4 vCPUs (AMD EPYC), summing to 20 s.", "Its runs, timed or not, include those on the perfect crystal, and the semilocal search for the defect's structures."]}}